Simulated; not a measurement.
{"material": "amorphous SiO₂/largely crystalline HfO₂ with an oxide layer of 50% Dy and 50% In, at 3.6×10¹⁴ cations/cm²", "family": "thinner and thicker dipole layers between amorphous silica and largely crystalline hafnia", "design": {"dopant": "Dy", "codopant": "In", "share": 50, "cations": 4}, "added_cations_1e14_per_cm2": {"Dy": 1.81, "In": 1.81}, "method": "Learned potentials made this structure. NEP89 quenched the two films, and PET-MAD relaxed them, and then, with every mass set to 25 u, melted the middle of the stack at 5000 K, held it at 3200 K for 4.5 ps, cooled it to 1400 K in 9 ps and then to 100 K, and relaxed it. r²SCAN in our DFT code at 500 eV (PAW, Γ point, dipole correction) then relaxed it for up to 12 steps, towards 0.12 eV/Å. Atoms tagged 0 stayed where the potentials put them, and those tagged 2 moved as one body. The undoped stacks' and crystalline oxides' values were calculated beforehand in our DFT code, with the same PAW files. A threshold shift is the vacuum step of a blank, which is the same stack with a layer of HfO₂, less this stack's. The learned potential is poor for open 4f shells, so it melted Y in place of Dy, and only the DFT relaxation tells the two apart. There Dy is trivalent, with its 4f electrons held in the core, so their levels are left out of the gap. The blank's layer has as many cations as this one. What HSE06 adds to the blank is taken from a blank with eight. No cell was tested for whether bonds still join the silica to the hafnia.", "check_against_measurements": "At this dose the method failed its check. With La, Al and Y, mean shifts from the blank were 0.165 V off, where predicting no shift gives 0.166, though the three came out in the measured order. From the stack with no layer, which wasn't the check's zero, they were 0.05 V off. The measured values were interpolated or scaled from other doses, and the other elements and quantities are unchecked at this one. Measured with Dy alone, in other stacks: about −0.25 V from a 1 nm cap, of which an unknown share reached the interface (Van Elshocht et al., Journal of Vacuum Science and Technology B 27, 209, 2009). No measured shift was compared for In.", "limits": "There is no silicon channel, gate metal or fixed charge, and the layer was put at the interface by hand. The potentials have no explicit long-range electrostatics. PET-MAD's energies favour large dipoles more than r²SCAN's do, so it probably exaggerates differences between layers. The slab's free faces can set its gap. The melt's height is fixed by an assumed volume for each oxide, which the added thickness mostly repeats.", "note": "This is one small glass. Its step scatters from glass to glass by 0.6 to 1.2 V, depending on the layer, so only the mean of many is a prediction. A state's shares are as our DFT code divides it among the atoms, and another division would give other shares.", "caution": "Some of these results are doubtful; see the notes after them.", "zero_of_the_shifts": "The blank only adds HfO₂ to HfO₂, which should shift nothing, yet its vacuum step lies 0.21 ± 0.05 V from that of the stack with no layer, for an unknown cause. So the zero of these shifts is unsure by about that much, and those from the blank were mostly more negative than the measured ones. This layer's mean shift is negative from the blank and positive from the stack with no layer, so the calculation doesn't show which way it moves a threshold.", "threshold_shift_of_all_cells_V": {"mean": -0.118, "standard_error": 0.064, "cells": 128, "mean_from_the_stack_with_no_layer": 0.095}, "r2SCAN": {"vacuum_step_hafnia_less_silica_eV": -0.961, "slab_gap_eV": 3.417, "highest_filled_state_shares": {"O": 0.95, "Si": 0.0, "Hf": 0.04, "Dy": 0.0, "In": 0.01}, "lowest_empty_state_shares": {"O": 0.5, "Si": 0.02, "Hf": 0.06, "Dy": 0.02, "In": 0.4}, "threshold_shift_V": -0.831, "largest_force_left_eV_per_angstrom": 0.285, "dopants": {"Dy": {"effective_coordination_number": 4.5, "oxygen_bond_angstrom": 2.213, "share_of_its_oxygens_on_Si": 0.5, "share_of_its_oxygens_on_Hf": 0.5}, "In": {"effective_coordination_number": 3.82, "oxygen_bond_angstrom": 2.049, "share_of_its_oxygens_on_Si": 0.38, "share_of_its_oxygens_on_Hf": 0.62}}, "Si_O_Si_bridges": 42, "oxygens_on_one_Si": 12, "O_O_bonds": 0}, "structure_from_the_learned_potentials": {"cell_angstrom": [10.5, 10.5, 28.0], "elements": "O Si O O O O O O O O O O O Si Si Si O O Si Si O O O O Si Si O Si Si O Si O Si O O O O Si O Si Si O O O Si O O O O O Si O O O O O O O Si O Si O Si O O Si Si Si Si O O O O Hf O O O Hf O O O Hf O O Hf O O Hf Hf O O Hf O O O O Hf O O O O Hf Hf O Hf O Hf Hf O Hf O O O Hf O O Hf O O Hf O O O Hf Hf O Hf O O O O Hf Hf O O Hf O O O O O Hf O O Dy In O Dy O O O O O In", "tags": "1001100011101111001100100000111001101100011111010110100111100001110011001211212221112211222111111221212222212112122211212211211122122112211122211111111111", "positions_angstrom": [[2.799, 5.068, 16.683], [8.002, 7.991, 6.167], [7.133, 3.147, 7.538], [7.83, 6.624, 9.631], [0.138, 2.571, 10.636], [8.863, 3.274, 5.63], [6.727, 7.056, 5.78], [1.797, 2.548, 8.617], [9.489, 4.383, 12.092], [2.466, 1.493, 13.455], [4.642, 6.962, 13.745], [3.029, 1.208, 6.703], [0.639, 4.494, 15.297], [7.177, 0.706, 11.089], [0.483, 3.094, 17.816], [2.814, 3.008, 13.069], [7.755, 9.486, 5.505], [6.931, 1.698, 5.281], [4.717, 4.718, 11.616], [3.254, 7.613, 14.065], [6.109, 5.636, 7.913], [7.339, 0.576, 7.641], [0.276, 0.323, 9.351], [2.779, 5.827, 8.518], [5.842, 5.8, 6.326], [6.678, 1.872, 8.408], [9.803, 2.257, 8.086], [6.895, 0.259, 6.082], [4.836, 9.249, 9.731], [1.012, 5.039, 10.348], [0.368, 3.986, 11.419], [10.271, 7.116, 8.298], [10.006, 3.238, 6.767], [2.546, 8.499, 12.916], [6.968, 1.322, 12.598], [5.298, 10.439, 6.085], [5.777, 5.067, 10.388], [10.069, 10.006, 10.562], [10.113, 4.796, 7.213], [2.876, 5.554, 6.919], [8.895, 7.682, 8.956], [7.089, 1.94, 9.98], [0.846, 9.681, 11.517], [6.092, 10.106, 10.446], [2.154, 4.99, 15.173], [3.565, 9.428, 10.735], [8.03, 8.326, 7.751], [3.464, 5.674, 11.188], [1.516, 6.285, 6.334], [7.303, 9.412, 15.053], [2.205, 8.787, 11.359], [4.183, 9.732, 8.25], [8.758, 0.261, 11.161], [0.881, 2.665, 6.118], [4.234, 6.1, 6.195], [9.405, 8.626, 10.111], [3.971, 3.26, 11.918], [3.515, 8.716, 15.248], [2.295, 5.987, 10.082], [3.01, 3.944, 6.725], [10.464, 6.344, 6.874], [6.355, 4.455, 5.51], [4.367, 0.51, 7.288], [1.472, 3.743, 12.569], [1.858, 7.507, 10.437], [6.246, 6.293, 9.393], [2.219, 2.569, 7.037], [7.271, 3.165, 5.925], [0.409, 1.926, 9.203], [5.359, 7.688, 9.578], [9.401, 7.14, 5.868], [5.075, 1.674, 8.191], [5.541, 9.847, 17.053], [9.175, 10.111, 22.291], [3.831, 10.029, 18.804], [0.488, 2.089, 19.129], [5.675, 8.648, 20.898], [9.015, 5.899, 18.491], [2.175, 0.871, 20.711], [2.176, 3.396, 20.9], [7.426, 0.905, 22.667], [7.357, 8.91, 16.957], [3.175, 3.918, 14.447], [2.151, 6.475, 14.505], [7.424, 7.529, 21.188], [3.924, 6.156, 22.659], [5.731, 7.309, 16.88], [6.802, 0.853, 14.773], [2.176, 10.113, 22.293], [3.926, 8.964, 22.719], [9.173, 0.865, 20.708], [5.747, 0.711, 18.569], [7.507, 7.255, 18.837], [7.921, 5.716, 14.089], [2.148, 7.527, 17.233], [9.57, 7.181, 16.8], [7.41, 3.154, 17.099], [3.926, 0.905, 22.663], [2.176, 8.646, 20.9], [5.48, 2.225, 17.233], [5.676, 6.122, 20.706], [2.231, 6.019, 18.562], [3.925, 2.28, 21.192], [9.175, 3.391, 20.903], [5.675, 4.865, 22.288], [7.422, 3.715, 22.718], [3.924, 7.532, 21.19], [3.93, 3.438, 17.477], [7.424, 8.963, 22.715], [3.961, 8.607, 17.344], [3.82, 2.058, 19.055], [0.427, 3.712, 22.718], [9.578, 2.511, 17.238], [5.676, 10.114, 22.291], [9.177, 8.642, 20.9], [0.423, 6.153, 22.668], [9.034, 0.698, 18.461], [3.991, 7.275, 18.971], [9.179, 6.115, 20.707], [2.188, 0.738, 18.606], [2.17, 6.12, 20.709], [3.926, 3.715, 22.717], [7.351, 4.678, 18.861], [0.444, 8.626, 17.526], [0.425, 7.526, 21.193], [3.938, 4.776, 18.914], [5.789, 5.925, 18.532], [2.105, 10.171, 16.798], [0.426, 8.962, 22.719], [7.425, 6.156, 22.659], [7.412, 9.964, 18.805], [2.175, 4.864, 22.291], [7.424, 2.278, 21.193], [5.711, 4.753, 12.896], [5.618, 4.635, 16.846], [0.426, 2.277, 21.192], [5.675, 3.398, 20.897], [4.929, 0.968, 14.842], [7.447, 2.039, 19.037], [0.509, 4.66, 18.298], [5.678, 0.872, 20.711], [9.175, 4.863, 22.291], [0.423, 0.903, 22.663], [0.47, 10.08, 18.893], [5.954, 5.837, 14.919], [3.056, 0.232, 14.896], [7.591, 1.031, 16.733], [7.652, 3.741, 12.918], [9.309, 9.703, 17.048], [1.949, 2.528, 17.236], [0.385, 7.2, 19.048], [8.497, 4.885, 16.787], [7.343, 2.929, 14.967], [9.552, 5.716, 15.224]]}, "structure_after_r2SCAN": {"cell_angstrom": [10.5, 10.5, 28.0], "elements": "O Si O O O O O O O O O O O Si Si Si O O Si Si O O O O Si Si O Si Si O Si O Si O O O O Si O Si Si O O O Si O O O O O Si O O O O O O O Si O Si O Si O O Si Si Si Si O O O O Hf O O O Hf O O O Hf O O Hf O O Hf Hf O O Hf O O O O Hf O O O O Hf Hf O Hf O Hf Hf O Hf O O O Hf O O Hf O O Hf O O O Hf Hf O Hf O O O O Hf Hf O O Hf O O O O O Hf O O Dy In O Dy O O O O O In", "tags": "1001100011101111001100100000111001101100011111010110100111100001110011001211212221112211222111111221212222212112122211212211211122122112211122211111111111", "positions_angstrom": [[3.075, 5.113, 16.262], [8.002, 7.991, 6.167], [7.133, 3.147, 7.538], [7.848, 6.621, 9.631], [0.089, 2.604, 10.608], [8.863, 3.274, 5.63], [6.727, 7.056, 5.78], [1.797, 2.548, 8.617], [9.615, 4.41, 12.209], [2.519, 1.333, 12.945], [5.099, 7.433, 12.948], [3.029, 1.208, 6.703], [0.903, 4.833, 14.835], [7.18, 0.691, 11.018], [0.754, 3.148, 17.334], [2.934, 2.86, 12.783], [7.755, 9.486, 5.505], [6.931, 1.698, 5.281], [4.714, 4.702, 11.505], [3.695, 7.716, 13.593], [6.109, 5.636, 7.913], [7.339, 0.576, 7.641], [0.304, 0.329, 9.306], [2.779, 5.827, 8.518], [5.842, 5.8, 6.326], [6.678, 1.872, 8.408], [9.803, 2.257, 8.086], [6.895, 0.259, 6.082], [4.856, 9.243, 9.699], [0.959, 5.098, 10.314], [0.412, 3.998, 11.393], [10.271, 7.116, 8.298], [10.006, 3.238, 6.767], [2.55, 8.612, 12.845], [6.942, 1.307, 12.486], [5.298, 10.439, 6.085], [5.84, 5.075, 10.367], [10.068, 10.026, 10.508], [10.113, 4.796, 7.213], [2.876, 5.554, 6.919], [8.895, 7.682, 8.956], [7.097, 1.969, 9.962], [0.838, 9.712, 11.465], [6.123, 10.098, 10.354], [2.48, 4.978, 14.749], [3.582, 9.467, 10.686], [8.03, 8.326, 7.751], [3.464, 5.66, 11.109], [1.516, 6.285, 6.334], [7.561, 9.44, 14.668], [2.203, 8.856, 11.271], [4.183, 9.732, 8.25], [8.766, 0.294, 11.072], [0.881, 2.665, 6.118], [4.234, 6.1, 6.195], [9.411, 8.634, 10.097], [4.076, 3.189, 11.635], [3.933, 8.666, 14.893], [2.272, 6.005, 10.055], [3.01, 3.944, 6.725], [10.464, 6.344, 6.874], [6.355, 4.455, 5.51], [4.367, 0.51, 7.288], [1.645, 3.736, 12.379], [1.874, 7.538, 10.404], [6.265, 6.31, 9.377], [2.219, 2.569, 7.037], [7.271, 3.165, 5.925], [0.407, 1.936, 9.195], [5.365, 7.685, 9.54], [9.401, 7.14, 5.868], [5.075, 1.674, 8.191], [5.921, 9.888, 16.594], [9.469, 10.168, 21.791], [4.1, 10.094, 18.247], [0.748, 2.12, 18.63], [5.969, 8.704, 20.398], [9.322, 5.97, 17.989], [2.469, 0.927, 20.211], [2.47, 3.452, 20.4], [7.72, 0.961, 22.167], [7.783, 8.912, 16.572], [3.296, 3.638, 14.228], [2.968, 6.309, 13.974], [7.718, 7.586, 20.688], [4.217, 6.212, 22.159], [6.029, 7.356, 16.471], [6.817, 0.815, 14.612], [2.469, 10.169, 21.793], [4.22, 9.02, 22.219], [9.467, 0.922, 20.208], [6.095, 0.772, 18.07], [7.801, 7.305, 18.366], [7.943, 5.788, 13.67], [2.46, 7.601, 16.786], [9.706, 7.331, 16.298], [7.71, 3.244, 16.649], [4.219, 0.962, 22.163], [2.469, 8.702, 20.4], [5.789, 2.26, 16.694], [5.97, 6.178, 20.206], [2.516, 6.063, 18.076], [4.219, 2.337, 20.692], [9.469, 3.447, 20.403], [5.969, 4.921, 21.788], [7.716, 3.772, 22.218], [4.218, 7.588, 20.69], [4.224, 3.464, 16.946], [7.718, 9.02, 22.214], [4.344, 8.609, 16.909], [4.118, 2.105, 18.533], [0.72, 3.769, 22.218], [9.856, 2.576, 16.746], [5.97, 10.17, 21.791], [9.471, 8.699, 20.4], [0.716, 6.21, 22.168], [9.34, 0.776, 18.008], [4.293, 7.3, 18.509], [9.472, 6.171, 20.207], [2.463, 0.78, 18.098], [2.463, 6.176, 20.209], [4.22, 3.771, 22.217], [7.658, 4.73, 18.369], [0.734, 8.712, 17.042], [0.718, 7.582, 20.693], [4.243, 4.793, 18.417], [6.065, 5.923, 18.063], [2.174, 10.22, 16.283], [0.72, 9.018, 22.219], [7.718, 6.213, 22.159], [7.755, 10.002, 18.384], [2.469, 4.92, 21.791], [7.718, 2.334, 20.693], [5.6, 4.74, 12.856], [5.894, 4.711, 16.337], [0.719, 2.334, 20.692], [5.969, 3.454, 20.397], [4.916, 0.948, 14.488], [7.739, 2.124, 18.581], [0.785, 4.701, 17.839], [5.972, 0.928, 20.211], [9.469, 4.919, 21.791], [0.717, 0.959, 22.163], [0.794, 10.086, 18.469], [6.081, 6.2, 14.467], [3.102, 0.119, 14.436], [7.854, 1.07, 16.419], [7.612, 3.726, 12.663], [9.641, 9.837, 16.577], [2.209, 2.586, 16.756], [0.652, 7.231, 18.532], [8.841, 4.932, 16.29], [7.561, 2.873, 14.601], [9.681, 5.811, 14.639]]}, "notes_on_the_results": {"known_limit": "Where our DFT code holds a lanthanide's 4f shell in the core, it uses pslibrary's PAW files with an added f projector. That projector was set by agreement with VASP, so a repeat in VASP isn't wholly independent. "}, "run_times": ["melt and quench of 2 cells with the learned potential PET-MAD, 64 runs (154 atoms): 1,740 to 5,097 s each on 4 vCPUs (AMD EPYC, Intel Xeon).", "r²SCAN relaxation in our DFT code, 128 runs (154 atoms): 79 to 1,364 s each on 16 vCPUs (AMD EPYC, Intel Xeon).", "HSE06 single point in our DFT code, 4 runs (154 atoms): 399 to 471 s each on 16 vCPUs (AMD EPYC)."]}